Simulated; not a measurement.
{"formula": "Rb3Dy3NpS8", "space_group": "R-3m", "property": "magnetic ground state among collinear orders", "method": {"name": "r²SCAN+rVV10", "program": "Our DFT code, and our DFT code for spin–orbit coupling", "known_error": "On compounds of Ce, Yb and the actinides in our tests, it told rightly whether a magnet has a net moment or is an antiferromagnet in 29 of 41, and gave moments to 30 of 43 that have no magnetic order."}, "notes": ["The moments are spins alone, and a site's is that within a sphere whose radius is about 0.4 of its atom's shortest bond.", "The values with spin–orbit coupling rest on a further run, with no atom moved and the spins started along c. All the others leave it out. A small change in an actinide's spin doesn't show that the coupling matters little.", "Dy is calculated as trivalent, with its 4f electrons held in the core, so their moment and levels are left out. Its PAW file is pslibrary's, regenerated with an added f projector that was set by agreement with VASP.", "A partly filled 5f shell has several states in r²SCAN, and a calculation can end in one that is up to 0.1 eV per atom above the lowest, with another gap and another ranking of the magnetic orders.", "The moments on neptunium are the spins alone, without the orbital moment, which opposes the spin and is usually as large or larger. The real moments on neptunium, and their order, may be quite different, or they may vanish.", "r²SCAN puts the filled 5f levels of neptunium too high and the empty ones too low, so the real gap may be much wider than r²SCAN's.", "With spin–orbit coupling a gap in r²SCAN+rVV10 is usually too narrow, so it needn't be nearer the real one than the gap without."], "caution": "Some of these results are doubtful; see the notes after them.", "structure": {"cell": {"a": 8.016, "c": 23.132}, "sites": [["Rb", "9d", 0.5, 0, 0.5], ["Dy", "9e", 0.5, 0, 0], ["Np", "3a", 0, 0, 0], ["S", "6c", 0, 0, 0.2695], ["S", "18h", 0.1645, 0.8355, 0.0631]], "relaxed_in": "r²SCAN+rVV10", "starting_structure": "a calculated one from the Alexandria database"}, "values": {"magnetic_order_without_4f_moments": "antiferromagnetic", "kind_of_order_is_decided_in_this_method": false, "net_moment_without_4f_moments_μB_per_formula_unit": 0.0, "site_moments_without_4f_moments_μB": {"Np": [2.94, -2.94]}, "with_spin_orbit": {"sizes_of_spin_moments_without_4f_moments_μB": {"Np": 2.77}}, "without_it_on_the_same_k_points": {"sizes_of_spin_moments_without_4f_moments_μB": {"Np": 2.93}}, "list_of_orders_from_another_structure_or_filling": [{"order": "the ground state's order (spins opposed in 2/3 of the Np–Np pairs at 8.00 Å and 1/3 at 9.00 Å)", "energy_meV_per_magnetic_atom": -174}, {"order": "spins opposed in 2/3 of the Np–Np pairs at 8.00 Å and 2/3 at 9.00 Å", "energy_meV_per_magnetic_atom": -174}, {"order": "parallel spins", "energy_meV_per_magnetic_atom": 0}, {"order": "spins opposed in none of the Np–Np pairs at 8.00 Å and all at 9.00 Å", "energy_meV_per_magnetic_atom": 0.1}]}, "ground_state": {"method": "r²SCAN+rVV10", "program": "Our DFT code, and our DFT code for spin–orbit coupling", "energy_above_hull_meV_per_atom": 4}, "notes_on_the_results": {"notes": ["By their coarse meshes of k-points, the list's energies can be several meV off.", "The magnetic order is undecided, since the states that were compared may fill their orbitals differently. The values are for the one that ends lowest. Spins are opposed in 2/3 of the Np–Np pairs at 8.02 Å and in 1/3 at 8.99 Å. The spins form alternating (101) layers, 6.6 Å apart. With its spins parallel, the net moment is 3.00 μB per formula unit, which counts the spin outside the spheres too.", "This is the lowest state found from six collinear starts. The list's distances and energies, per Np, are from rougher runs with fewer k-points, on the structure to which parallel spins first relaxed. With the full k-points, this state lies 30 meV per Np below parallel spins. In the list, the states at 0 and +0.1 are metals.", "The starting structure's symmetry leaves electrons in a partly filled degenerate level, which this order's lower symmetry splits. Parallel spins weren't found with it split alike, so the difference between the two isn't a coupling of spins alone.", "Spin–orbit coupling, which the search of orders leaves out, splits an f shell's levels by itself, so the real crystal may gain nothing by distorting.", "The list is from before parallel spins gained 373 meV per Np, so its differences hold much of that gain, and aren't couplings of the spins.", "The earlier builds can't add it with PAW files that hold 4f electrons in the core. The runs started from the ground state's moments, but not from its filling of the f orbitals, and may have ended in another. The two runs' gaps are 1.41 eV with the coupling and 1.58 eV without it, and the gap that is given adds that change to the ground state's own. The run with the coupling was started afresh, and also from the state without it. The starts ended within 0.1 meV per atom of each other, and the first is given."]}}